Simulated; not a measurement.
{"material": "amorphous Sn₇₆In₂₄ oxide", "family": "amorphous oxide semiconductors", "design": {"base": "Sn", "second": "In", "second_percent": 24, "third": null, "third_percent": 0, "fourth": null, "fourth_percent": 0}, "nominal_atomic_percent": {"In": 8.33, "O": 65.28, "Sn": 26.39}, "method": "One cell of this glass, which learned potentials quenched from the melt and DFT then relaxed. One cell's values scatter about the glass's. Springs kept the hot anions from pairing. So fast a quench leaves more disorder than a real glass has, and the composition may really crystallise or unmix. VASP then calculated the cells in r²SCAN+rVV10 at one k-point, without spin. A cell counts as relaxed if no force is over 0.15 eV/Å. A learned potential proposes how the ions follow a strain or a field, and directions in which it slides are pinned. That can leave one cell's modulus a fifth too high. The moduli are Voigt's averages, an upper bound. Neighbours are counted within 1.32 times the cation's usual distance to its three nearest anions, and their means are over the cations. The mean bond length averages each kind of bond's median. The formation energy is from the elements' crystals and molecules, whose runs had their own cutoff and k-meshes, with no correction. The electrons' responses are plain r²SCAN's. The spectrum is of independent electrons on a finer mesh, with the empty bands raised by HSE06's shift. Tauc's line is fitted where α is 30,000 to 200,000 per cm, and no gap is given where it ends well below the cells' lowest transitions. The index is at 633 nm, from ε∞ in a finite field, with that spectrum's dispersion.", "check_against_measurements": {"summary": "Against measurements on dense films and bulk glasses of oxides and oxynitrides, this method's mean error, and its root-mean-square error in a change, were: density 1% low and 5% (45 cases); Young's modulus 18% low and 21% (29 cases); index 1% high and 3% (34 cases); dielectric constant κ 3% low and 37% (76 cases); Tauc gap 13% low and 23% (31 cases, and 1 with no value). Over amorphous materials of all sorts, they were 1% high and 2% for 50 bond lengths, and 1% high and 13% for 53 coordination numbers. No formation energy or thermal conductivity was compared.", "properties": {"density": {"bar": "met", "least_change_taken_as_resolved": "12%"}, "Young's modulus": {"bar": "missed, with an error in a change of 21% (23% among films), against a bar of 11% and 64% for predicting no change", "least_change_taken_as_resolved": "26%"}, "refractive index": {"bar": "missed, with an error in a change of 4.1% among films, against a bar of 3.5% and 19% for predicting no change", "least_change_taken_as_resolved": "7%"}, "dielectric constant κ": {"bar": "missed, with an error in a change of 37% (45% among films), against a bar of 15% and 90% for predicting no change", "least_change_taken_as_resolved": "57%"}, "mean bond length": {"bar": "missed, with an error in a change of 2.7% among films, against a bar of 2% and 22% for predicting no change", "least_change_taken_as_resolved": "4%"}, "mean coordination number": {"bar": "missed, with an error in a change of 13% (15% among films), against a bar of 10% and 69% for predicting no change", "least_change_taken_as_resolved": "17%"}}}, "atoms_in_the_cell": {"In": 8, "O": 64, "Sn": 26}, "density_g_per_cm3": 6.462, "youngs_modulus_gpa": 113.251, "mean_coordination": 5.735, "mean_bond_length_angstrom": 2.084, "formation_energy_ev_per_atom": -1.748, "bulk_modulus_gpa": 111.275, "shear_modulus_gpa": 42.563, "failures": [], "structure_from_the_learned_potential": {"cubic_cell_side_angstrom": 10.908, "positions_angstrom": {"In": [[9.239, 1.558, 9.508], [4.685, 8.158, 8.372], [8.054, 4.352, 1.892], [9.799, 0.106, 6.768], [7.604, 8.262, 2.261], [3.013, 10.788, 10.411], [7.137, 3.224, 7.448], [5.055, 0.329, 2.144]], "O": [[1.537, 6.537, 0.532], [3.08, 6.578, 8.715], [8.026, 6.263, 5.753], [5.493, 3.377, 8.833], [8.751, 9.18, 7.647], [5.503, 2.442, 1.72], [7.422, 1.384, 10.527], [4.672, 10.44, 5.819], [10.385, 2.88, 10.818], [10.839, 0.691, 8.489], [8.933, 9.933, 2.46], [4.27, 4.15, 0.123], [2.934, 0.5, 8.323], [9.086, 10.297, 10.307], [10.077, 7.872, 5.727], [0.723, 6.044, 3.476], [5.7, 1.804, 6.541], [7.799, 10.179, 5.423], [3.637, 5.706, 2.771], [7.92, 2.83, 5.472], [5.61, 6.249, 9.062], [8.766, 6.321, 9.297], [8.94, 4.763, 3.665], [6.389, 0.896, 3.772], [3.624, 8.782, 10.052], [7.297, 8.319, 10.069], [9.349, 7.266, 3.004], [5.006, 0.65, 10.747], [0.435, 2.863, 3.432], [2.985, 8.856, 7.033], [9.864, 8.059, 0.423], [7.04, 6.467, 1.445], [5.872, 4.348, 6.068], [4.413, 9.413, 3.189], [10.417, 4.548, 5.779], [1.202, 9.615, 10.664], [8.578, 3.529, 8.879], [5.849, 10.102, 8.608], [9.813, 1.028, 4.885], [1.51, 6.449, 6.172], [6.194, 4.404, 3.339], [8.621, 2.361, 2.769], [1.901, 1.831, 6.316], [4.425, 6.586, 5.26], [6.614, 7.82, 4.166], [0.762, 10.135, 6.208], [6.005, 8.317, 6.652], [0.118, 3.256, 8.076], [0.118, 0.676, 1.848], [2.703, 3.79, 8.177], [9.807, 5.253, 0.818], [3.02, 0.054, 1.626], [0.345, 8.264, 8.591], [8.044, 1.0, 7.689], [1.997, 1.814, 10.463], [7.089, 4.245, 0.088], [2.436, 0.348, 4.318], [6.474, 9.843, 1.378], [2.525, 8.227, 4.485], [2.508, 2.92, 2.201], [4.167, 2.761, 4.006], [0.534, 5.691, 8.805], [2.271, 4.281, 5.295], [0.728, 8.799, 2.349]], "Sn": [[9.925, 6.184, 4.642], [1.011, 8.26, 6.676], [4.675, 8.579, 4.983], [8.361, 0.526, 3.567], [6.414, 0.003, 6.874], [9.657, 3.067, 4.481], [6.798, 10.348, 10.392], [7.067, 6.248, 10.401], [9.292, 8.351, 9.39], [2.183, 2.45, 4.351], [7.985, 8.242, 6.03], [1.147, 4.686, 7.102], [2.372, 9.691, 3.017], [4.251, 3.953, 2.195], [4.078, 4.861, 9.146], [2.559, 6.091, 4.379], [2.717, 10.859, 6.38], [6.262, 5.821, 4.803], [5.811, 2.618, 10.652], [6.01, 2.695, 4.742], [10.512, 9.918, 0.998], [0.908, 2.326, 1.212], [1.569, 1.97, 8.48], [1.853, 7.744, 9.942], [10.043, 4.647, 9.719], [10.88, 6.792, 1.714]]}}, "structure_relaxed_by_dft": {"cubic_cell_side_angstrom": 10.892, "positions_angstrom": {"In": [[9.231, 1.559, 9.501], [4.686, 8.147, 8.361], [8.046, 4.336, 1.89], [9.796, 0.11, 6.772], [7.591, 8.254, 2.25], [3.011, 10.772, 10.396], [7.13, 3.219, 7.438], [5.045, 0.337, 2.153]], "O": [[1.537, 6.532, 0.538], [3.074, 6.563, 8.698], [8.016, 6.246, 5.757], [5.483, 3.364, 8.81], [8.747, 9.159, 7.626], [5.501, 2.442, 1.714], [7.416, 1.385, 10.516], [4.661, 10.413, 5.811], [10.37, 2.884, 10.812], [10.835, 0.687, 8.49], [8.929, 9.917, 2.455], [4.259, 4.155, 0.116], [2.939, 0.494, 8.312], [9.072, 10.283, 10.288], [10.064, 7.869, 5.703], [0.725, 6.027, 3.466], [5.672, 1.802, 6.534], [7.766, 10.159, 5.4], [3.641, 5.708, 2.765], [7.904, 2.83, 5.468], [5.604, 6.237, 9.045], [8.753, 6.315, 9.276], [8.927, 4.748, 3.665], [6.378, 0.903, 3.774], [3.631, 8.763, 10.049], [7.271, 8.311, 10.051], [9.325, 7.249, 3.007], [4.999, 0.653, 10.721], [0.439, 2.845, 3.44], [2.969, 8.836, 7.045], [9.835, 8.045, 0.427], [7.018, 6.457, 1.445], [5.849, 4.349, 6.069], [4.412, 9.382, 3.165], [10.408, 4.534, 5.779], [1.199, 9.603, 10.646], [8.567, 3.525, 8.868], [5.841, 10.09, 8.587], [9.797, 1.017, 4.885], [1.492, 6.439, 6.157], [6.185, 4.401, 3.333], [8.611, 2.346, 2.759], [1.887, 1.825, 6.308], [4.418, 6.574, 5.245], [6.61, 7.809, 4.157], [0.758, 10.122, 6.2], [6.002, 8.284, 6.642], [0.117, 3.25, 8.065], [0.121, 0.68, 1.84], [2.707, 3.781, 8.158], [9.79, 5.248, 0.816], [3.009, 0.072, 1.626], [0.336, 8.246, 8.584], [8.031, 0.995, 7.679], [1.995, 1.819, 10.45], [7.08, 4.238, 0.084], [2.429, 0.341, 4.313], [6.476, 9.85, 1.383], [2.515, 8.223, 4.481], [2.498, 2.958, 2.188], [4.158, 2.74, 3.987], [0.54, 5.684, 8.793], [2.284, 4.276, 5.288], [0.727, 8.783, 2.336]], "Sn": [[9.917, 6.167, 4.64], [1.002, 8.248, 6.676], [4.677, 8.563, 4.963], [8.343, 0.518, 3.565], [6.403, 0.007, 6.858], [9.645, 3.054, 4.483], [6.784, 10.339, 10.374], [7.057, 6.24, 10.386], [9.273, 8.342, 9.378], [2.185, 2.447, 4.355], [7.976, 8.228, 6.01], [1.151, 4.677, 7.093], [2.365, 9.678, 3.006], [4.25, 3.956, 2.183], [4.079, 4.851, 9.125], [2.555, 6.089, 4.372], [2.71, 10.833, 6.378], [6.259, 5.811, 4.797], [5.807, 2.613, 10.631], [5.992, 2.696, 4.739], [10.492, 9.909, 0.991], [0.911, 2.33, 1.212], [1.575, 1.968, 8.468], [1.856, 7.733, 9.928], [10.027, 4.644, 9.705], [10.856, 6.785, 1.714]]}}, "run_times": ["melt and quench on the learned potential PET-MAD-S 1.6 (with VASP's single points, to correct its pressure), 6 runs (98 atoms): 2,237 to 4,654 s each on 16 vCPUs (AMD EPYC, Intel Xeon).", "r²SCAN+rVV10 relaxation in VASP, 6 runs (98 atoms): 396 to 802 s each on 16 vCPUs (AMD EPYC, Intel Xeon).", "r²SCAN response to a field in VASP, 4 runs (98 atoms): 1,389 to 2,917 s each on 16 vCPUs (AMD EPYC, Intel Xeon).", "r²SCAN+rVV10 force constants in VASP, 4 runs (98 atoms): 801 to 1,563 s each on 16 vCPUs (AMD EPYC, Intel Xeon).", "r²SCAN+rVV10 elastic constants in VASP, 6 runs (98 atoms): 1,155 to 1,845 s each on 16 vCPUs (AMD EPYC, Intel Xeon).", "HSE06 levels in VASP, 4 runs (98 atoms): 302 to 434 s each on 16 vCPUs (AMD EPYC).", "r²SCAN optical spectrum in VASP, 4 runs (98 atoms): 1,200 to 1,929 s each on 16 vCPUs (AMD EPYC)."]}